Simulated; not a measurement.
{"formula": "Sc3RhIn2GaGe2", "space_group": "Amm2", "property": "orbital make-up of the electronic states", "method": {"name": "r²SCAN, with Löwdin's projections of the states", "program": "our DFT code", "known_error": "In our tests on 61 crystals, our DFT code and VASP agreed within 0.05 eV on a centre and 1 point on a share nine times in ten, but another choice of orbitals often changes a share by 10 to 60% of itself, and typically moves a centre by 0.1 eV, or by 0.3 for an early metal's d and 0.7 for a metal's p."}, "notes": ["Our DFT code projects the states on free atoms' orbitals, made orthogonal by Löwdin's method, and our own script averages over energy, so counts and shares are approximate.", "A shell's centre is the mean energy of the middle 80% of its filled states, over all its element's atoms, and its marks are the means around their 10% and 90% points. Its count includes its share of the bonds, so a formally empty shell has one too.", "Energies are from the Fermi level, and states are counted down to −12 eV, or −17 for Sc 3d, In 5s, In 5p, Ga 4s, Ga 4p, Ge 4s and Ge 4p. A shell may have gaps between its marks, so its centre is a mean and needn't be a level. Weight in a distant band can pull a mark far out, and the centre too.", "Densities of states are of both spins, and are converged to about 5%, except beside narrow peaks and in dips. Those at the Fermi level are averaged over about 0.1 eV, so beside a steep edge they take in its tail.", "The rest of the states lies in shells that aren't named, such as most elements' outer s, or in no orbital, as between the atoms. Most metals' empty p shells aren't projected on, so their neighbours' counts and shares take in part of that weight.", "The d shell of Sc is wide enough to take in part of the neighbours' states, so its weight in the filled states and at the Fermi level can be too high.", "These states are calculated without spin–orbit coupling, which would split In 5p."], "structure": {"cell": {"a": 4.085, "b": 12.1, "c": 6.895}, "sites": [["Sc", "2a", 0, 0, 0], ["Sc", "4d", 0, 0.2017, 0.3769], ["Rh", "2a", 0, 0, 0.5592], ["In", "4e", 0.5, 0.1238, 0.7038], ["Ga", "2b", 0.5, 0, 0.3363], ["Ge", "4e", 0.5, 0.1617, 0.0887]], "relaxed_in": "r²SCAN", "starting_structure": "a calculated one from the Open Quantum Materials Database"}, "values": {"filled_shells": {"Sc 3d": {"electrons_per_atom": 1.8, "centre_eV": -2.26, "lower_mark_eV": -6.3, "upper_mark_eV": -0.4}, "Rh 4d": {"electrons_per_atom": 8.4, "centre_eV": -3.01, "lower_mark_eV": -4.5, "upper_mark_eV": -1.8}, "In 5s": {"electrons_per_atom": 1.0, "centre_eV": -6.87, "lower_mark_eV": -10.3, "upper_mark_eV": -2.7}, "In 5p": {"electrons_per_atom": 2.3, "centre_eV": -3.93, "lower_mark_eV": -9.1, "upper_mark_eV": -1.1}, "Ga 4s": {"electrons_per_atom": 1.1, "centre_eV": -7.41, "lower_mark_eV": -10.7, "upper_mark_eV": -3.0}, "Ga 4p": {"electrons_per_atom": 2.3, "centre_eV": -4.03, "lower_mark_eV": -9.0, "upper_mark_eV": -1.2}, "Ge 4s": {"electrons_per_atom": 1.3, "centre_eV": -9.39, "lower_mark_eV": -11.0, "upper_mark_eV": -4.8}, "Ge 4p": {"electrons_per_atom": 3.2, "centre_eV": -3.44, "lower_mark_eV": -6.9, "upper_mark_eV": -1.5}}, "states_at_the_fermi_level_per_eV_per_atom": 0.31, "mean_states_per_eV_per_atom_in_ranges_from_the_fermi_level": {"−1.5 to 0 eV": 0.34, "−0.3 to 0 eV": 0.28, "0 to 0.3 eV": 0.46, "0 to 1.5 eV": 0.69}, "shares_at_the_fermi_level_percent": {"Sc 3d": 64, "In 5p": 11, "Rh 4d": 8, "Ge 4p": 5, "Ga 4p": 5, "Ge 4s": 1, "In 5s": 1, "Ga 4s": 1, "the rest": 5}, "states_at_the_fermi_level_per_eV_per_atom_of_its_element": {"Sc 3d": 0.6, "Rh 4d": 0.22, "In 5s": 0.011, "In 5p": 0.16, "Ga 4s": 0.014, "Ga 4p": 0.13, "Ge 4s": 0.016, "Ge 4p": 0.066}}, "ground_state": {"method": "r²SCAN", "program": "our DFT code", "energy_above_hull_meV_per_atom": 30, "magnetic_order": "none"}, "notes_on_the_results": {"notes": ["Within 1.5 eV of the Fermi level the density of states, per eV and atom and averaged over about 0.1 eV, is highest (1.11) at +0.95 eV. Within 1.5 eV of the Fermi level it is lowest (0.21) at −0.60 eV."]}, "run_times": {"this_property": ["Our DFT code, r²SCAN single point with density of states (9 atoms, 324 k-points, 1,936-point k-mesh for the density of states): 53 s on 16 vCPUs (Intel Xeon)."]}}